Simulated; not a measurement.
{"formula": "CsI", "space_group": "Pm-3m", "property": "the elastic constants, and the bulk, shear and Young's moduli", "method": {"name": "small strains, starting from the crystal as relaxed in PBE+D3", "program": "our DFT code", "run_in": "PBE+D3", "as_run": ["Our DFT code strained the relaxed crystal, in PBE+D3."], "in_general": "The cell is strained slightly along each independent direction, its atoms are relaxed, and the elastic constants are read from the stresses, in the ground state's own method and magnetic order. The moduli are Hill's means for a dense polycrystal at 0 K. They say how a perfect crystal gives at first, and nothing of when it yields or breaks. Our DFT code, VASP or ABINIT gives the forces and stresses, and our own scripts fit the constants to them. Outside our DFT code they also relax the atoms, and they correct VASP's stress for its cutoff."}, "notes": ["Our DFT code strained the relaxed crystal, in PBE+D3."], "values": {"bulk_modulus_in_GPa": 12, "shear_modulus_in_GPa": 8, "Young's_modulus_in_GPa": 19}, "structure": {"cell": {"a": 4.561}, "sites": [["Cs", "1a", 0, 0, 0], ["I", "1b", 0.5, 0.5, 0.5]], "relaxed_in": "PBE+D3", "starting_structure": "a measured one from the Crystallography Open Database"}, "notes_on_the_results": {"notes": ["Elastic constants in GPa (atoms relaxed under strains of about 1%): C₁₁ = 24.0, C₁₂ = 6.3, C₄₄ = 6.8.", "A polycrystal, by Hill's mean: bulk modulus 12.2 GPa, shear modulus 7.5 GPa, Young's modulus 18.8 GPa, Poisson's ratio 0.24."]}, "run_times": {"this_calculation": ["Our DFT code, PBE+D3 relaxation in a fixed cell for the elastic constants, 2 runs (2 atoms, 256 k-points, 1 step): 4 s each on 4 vCPUs (AMD EPYC)."]}}